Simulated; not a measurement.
{"formula": "Zn2TaMoO6", "space_group": "P2_1/m", "property": "magnetic ground state among collinear orders", "method": {"name": "r²SCAN+U (U = 2.7 eV on Mo)", "program": "dft", "known_error": "On oxides and halides with a U in our tests, it told rightly whether a magnet has a net moment or is an antiferromagnet in 158 of 184, missed measured ordered moments by 0.3 μB on average, and gave an order to 10 of 11 that really have none. Its competing phases and elements may have used any of our builds. Put on one zero, their energies agreed within 0.13 meV per atom in nine of ten, but about one magnetic run in fifty ended in another state."}, "notes": ["The moments are spins alone, and a site's is that within a sphere whose radius is about 0.4 of its atom's shortest bond. That holds only a third to three quarters of a 4d or 5d ion's spin.", "The values with spin–orbit coupling rest on a further run, with no atom moved and the spins started along c. All the others leave it out.", "The gap in r²SCAN+U may be too narrow, but a U on Mo or W can also open a gap in a crystal that is really a metal."], "caution": "Some of these results are doubtful; see the notes after them.", "structure": {"cell": {"a": 5.316, "b": 7.727, "c": 5.324, "beta": 91.67}, "sites": [["Zn", "2e", 0.0327, 0.25, 0.5042], ["Zn", "2e", 0.5189, 0.25, 0.9796], ["Ta", "2a", 0, 0, 0], ["Mo", "2d", 0.5, 0, 0.5], ["O", "2e", 0.3969, 0.25, 0.623], ["O", "2e", 0.9207, 0.25, 0.8768], ["O", "4f", 0.1619, 0.5666, 0.6851], ["O", "4f", 0.3217, 0.0686, 0.1531]], "relaxed_in": "r²SCAN+U (U = 2.7 eV on Mo)", "starting_structure": "a calculated one from the Alexandria database"}, "values": {"magnetic_order": "antiferromagnetic", "kind_of_order_is_decided_in_this_method": true, "net_moment_μB_per_formula_unit": 0.0, "site_moments_μB": {"Mo": [1.73, -1.73]}, "with_spin_orbit": {"sizes_of_spin_moments_μB": {"Mo": 1.73}}, "without_it_on_the_same_k_points": {"sizes_of_spin_moments_μB": {"Mo": 1.73}}, "list_of_orders": [{"order": "the ground state's order (spins opposed in all of the Mo–Mo pairs at 3.86 Å and half at 5.32 Å)", "energy_meV_per_magnetic_atom": -7.7}, {"order": "spins opposed in half of the Mo–Mo pairs at 3.86 Å and half at 5.32 Å", "energy_meV_per_magnetic_atom": -5.8}, {"order": "spins opposed in all of the Mo–Mo pairs at 3.86 Å and none at 5.32 Å", "energy_meV_per_magnetic_atom": -5.7}, {"order": "spins opposed in all of the Mo–Mo pairs at 3.86 Å and all at 5.32 Å", "energy_meV_per_magnetic_atom": -5.4}, {"order": "parallel spins", "energy_meV_per_magnetic_atom": 0}]}, "ground_state": {"method": "r²SCAN+U", "program": "dft", "energy_above_hull_meV_per_atom": 84}, "notes_on_the_results": {"notes": ["By their coarse meshes of k-points, the list's energies can be several meV off.", "Spins are opposed in all of the Mo–Mo pairs at 3.86 Å and in half at 5.32 Å.", "This is the lowest state found from 13 collinear starts. The list's distances and energies, per Mo, are from rougher runs with fewer k-points, on the structure relaxed from parallel spins. With the two compared states relaxed and with the full k-points, this state lies 8.0 meV per Mo below parallel spins. The list leaves out further states, from −3.5 up."]}}